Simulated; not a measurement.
{"subject": "A step of wet etching: the Ge–Ge bond of Ge(GeH₃)₃–GeH₃, attacked in water by HF₂⁻ with NH₄⁺, with 3 further water molecules", "context": "The cluster is a free molecule that stands for one site of germanium, with no lattice to hold it. The etchant is met in buffered HF. Clusters and etchants are crossed systematically, so this needn't be a workable etch, and one step's rate isn't a film's etch rate.", "cluster_smiles": "[GeH3][Ge:1]([GeH3])([GeH3])[GeH3:2]", "etchant_smiles": "[F-:3].F.[NH4+]", "numbered_atoms": "1 is the centre, 2 leaves it, and 3 or an atom like it attacks. Protons on N, O, S and halogens are free to move, so the names are of the starting forms.", "total_charge": 0, "method": {"search": "A learned potential (OrbMol-v2), with a correction for the solvent that we fitted to DFT, searched at random for the complexes, intermediates and saddles, with protons passing directly or by way of the other molecules. It kept only paths on which the named etchant breaks the named bond, though a water may bind the centre too, and which leave the cluster's other bonds whole. So an attack by another of the molecules, on another bond or on a capping group may be faster. Most of that search ran on a quicker network that we taught to copy the potential, which then refined the lowest. All structures are closed shells, so no path by way of radicals, or of the solid's own electrons and holes, was searched.", "structures_and_vibrations": "B3LYP-D4 in PySCF, in a C-PCM continuum of water with SMD's radii (but at least 2 Å for metals), then converged the lowest candidates, followed each saddle downhill to both its ends by relaxations in short steps, and gave the vibrations, by differences of its forces. Its basis is def2-SVP on H to F, and def2-TZVP on heavier atoms without the main groups' f functions, with diffuse functions on N, chalcogens and halogens. Every structure, vibration and energy here is from DFT or beyond. ", "energies": "Final energies are single points by PySCF, in the def2-TZVPD basis with density fitting, in SMD's continuum of water at 25 °C, with SMD18's radii for Br and I and at least 2 Å for each metal. Elements past Kr have def2's scalar-relativistic core potentials, and there is no other relativity, no spin–orbit coupling and no counterpoise correction. The second continuum is C-PCM, with 1.2 times the van der Waals radii (1.32 Å for H, and at least 2.4 Å for metals) and no surface tensions. The values in a vacuum are on the same structures. There most ions with two or more negative charges don't bind their last electrons, which only the basis holds in.", "charges_and_bond_orders": "Charges, Wiberg's bond orders (both in intrinsic atomic orbitals) and frontier levels are ωB97M-V's in SMD. Atoms are numbered by their lines in that point's own structure, and angles are in degrees.", "free_energies": "A free energy adds to each method's energy the zero-point and thermal terms of a rigid rotor and harmonic oscillator, with Grimme's free-rotor entropy for soft modes, at 1 mol/L. Each state is the lowest arrangement that was found for it, with no symmetry number or entropy of conformers, so values are for one bond. Changes of conformer and of hydrogen bonds, the moves of protons away from an intermediate's centre or within the reactants' and products' complexes, and a metal's uptake of water are all taken to be fast.", "barriers_and_rates": "The barrier is the largest rise in free energy along the path, from the separate reactants, their complex, or any intermediate that is reached before that rise's top. B3LYP-D4, with estimated thermal terms, judges which minima off the path are so reached. But where such a minimum seemed deep enough to raise the barrier, and its way in lay within about 30 kJ/mol of that top, ωB97M-V at 25 °C settles it for all methods. Every method's barrier is along the path that is lowest by ωB97M-V, which needn't be its own lowest. Rates are Eyring's, with no tunnelling or recrossing. The continuum is that of pure water at 25 °C at every temperature, which is a rough stand-in for a hot or concentrated bath, and its own entropy is counted in the energy. Bringing molecules together costs a gas's entropy here, so a barrier from the separate reactants probably grows too fast with temperature, by roughly 15 kJ/mol in 100 K, and these rates give no reliable activation energy."}, "known_errors": "These calculations missed their check against measurements, in every method. On 31 measured rates of molecules in water, ωB97M-V's barriers are 13 kJ/mol (17%) off on average, which is over a hundredfold in rate. It orders 49 of 53 clearly different pairs of molecules' rates rightly, but its differences are about as far off as the measured ones are large. Against 19 etch rates of Si, Ge and their compounds, each taken as one site's barrier, it's 27 kJ/mol (30%) off, and orders only 16 of 21 clear pairs rightly, so it doesn't predict selectivities. Its 22 activation energies are 30 kJ/mol (51%) too low on average. No molecule tested an oxidation, fluoride's attack on Si, or any bond of Si or Ge but Si–O, and nothing tested HfO₂, ZrO₂, a low-k film or any III–V compound but AlN. For bonds of Ge, ωB97M-V rightly makes SiGe slower than Si in TMAH, but with a barrier 40 kJ/mol (46%) too high. That of Ge in H₂O₂ is 57 (83%) too high, which wrongly makes it slower than Si there, though it really etches far faster. In our own tests, three new searches in place of the one, with an earlier and less thorough way of following them up, moved 102 barriers by 4 kJ/mol (6%) on average, 13 of them by over 10, and by at most 26. Converging and vibrating the structures again in a triple-zeta basis on every atom moved 21 smaller cases' barriers by 1.2 kJ/mol (1.4%) on average, and by at most 4. The forces leave out the grid's response. Adding it, on a finer grid, moved 34 structures' free energies by 0.3 kJ/mol on average (0.4% of a typical barrier), and by at most 3.", "separate_reactants": {"about": "The zero of every level is the cluster alone at 1 mol/L, and the etchant together with its waters at 1 mol/L, each in the continuum. That leaves out the coming together of HF₂⁻ and NH₄⁺ from a dilute bath, whose free energy is +11 kJ/mol by ωB97M-V at 1 mol/L, from three waters round each.", "cluster": {"centre": "Ge2", "centre's_charge": -0.1, "centre's_neighbours": [{"atoms": "Ge2–Ge5", "group": "GeH₃, which leaves", "length_ang": 2.438, "bond_order": 0.98, "charge": 0.29}, {"atoms": "Ge2–Ge1", "group": "GeH₃", "length_ang": 2.438, "bond_order": 0.98, "charge": 0.29, "angle_from_the_leaving_atom": 110}, {"atoms": "Ge2–Ge3", "group": "GeH₃", "length_ang": 2.438, "bond_order": 0.98, "charge": 0.29, "angle_from_the_leaving_atom": 110}, {"atoms": "Ge2–Ge4", "group": "GeH₃", "length_ang": 2.438, "bond_order": 0.98, "charge": 0.29, "angle_from_the_leaving_atom": 109}], "highest_filled_eV": -9.221, "lowest_empty_eV": 1.117}, "etchant_with_its_waters": {"molecules": "HF₂⁻ + NH₄⁺ + 3 H₂O", "highest_filled_eV": -11.541}}, "mechanism": "direct: no adduct of the new group was found to lie on the path", "lowest_path_found": [{"point": "the reactants' complex", "molecules": "Ge₅H₁₂ + HF₂⁻ + NH₄⁺ + 3 H₂O", "free_energy_at_25_C_kJ_per_mol": {"ωB97M-V": 25.6, "PBE0-D3(BJ)": 23.5, "r²SCAN-D4": 27.5, "LC-ωPBE-D3(BJ)": 21.0, "ωB97M-V in C-PCM": 52.2}, "energy_without_thermal_terms_by_ωB97M-V_kJ_per_mol": -29.2, "centre": "Ge2", "centre's_charge": -0.11, "centre's_neighbours": [{"atoms": "Ge2–Ge5", "group": "GeH₃, which leaves", "length_ang": 2.441, "bond_order": 0.98, "charge": 0.28}, {"atoms": "Ge2–Ge1", "group": "GeH₃", "length_ang": 2.439, "bond_order": 0.98, "charge": 0.28, "angle_from_the_leaving_atom": 109}, {"atoms": "Ge2–Ge3", "group": "GeH₃", "length_ang": 2.44, "bond_order": 0.98, "charge": 0.28, "angle_from_the_leaving_atom": 112}, {"atoms": "Ge2–Ge4", "group": "GeH₃", "length_ang": 2.44, "bond_order": 0.98, "charge": 0.29, "angle_from_the_leaving_atom": 108}]}, {"point": "saddle 1", "what": "Between the two ends of its descents, Ge2–F6 forms, Ge2–Ge5 breaks and H24 moves from F7 to Ge5.", "unstable_mode_per_cm": "63i", "that_mode_mostly_changes": ["Ge2–Ge5", "Ge5–H24"], "free_energy_at_25_C_kJ_per_mol": {"ωB97M-V": 167.1, "PBE0-D3(BJ)": 174.4, "r²SCAN-D4": 168.4, "LC-ωPBE-D3(BJ)": 184.7, "ωB97M-V in C-PCM": 177.2}, "energy_without_thermal_terms_by_ωB97M-V_kJ_per_mol": 112.5, "centre": "Ge2", "centre's_charge": 0.34, "centre's_neighbours": [{"atoms": "Ge2–Ge5", "group": "GeH₃, which leaves", "length_ang": 3.149, "bond_order": 0.27, "charge": -0.24}, {"atoms": "Ge2–Ge1", "group": "GeH₃", "length_ang": 2.453, "bond_order": 0.96, "charge": 0.29, "angle_from_the_leaving_atom": 81}, {"atoms": "Ge2–Ge3", "group": "GeH₃", "length_ang": 2.448, "bond_order": 0.96, "charge": 0.29, "angle_from_the_leaving_atom": 92}, {"atoms": "Ge2–Ge4", "group": "GeH₃", "length_ang": 2.445, "bond_order": 0.96, "charge": 0.29, "angle_from_the_leaving_atom": 85}, {"atoms": "Ge2–F6", "group": "F", "length_ang": 1.959, "bond_order": 0.41, "charge": -0.63, "hydrogen_bonds_accepted": 1, "angle_from_the_leaving_atom": 176}], "other_changing_bonds": [{"atoms": "Ge5–H24", "length_ang": 2.145, "bond_order": 0.22}, {"atoms": "F7–H24", "length_ang": 1.0, "bond_order": 0.59}]}, {"point": "the products' complex", "molecules": "Ge₄H₉F + GeH₄ + F⁻ + NH₄⁺ + 3 H₂O", "free_energy_at_25_C_kJ_per_mol": {"ωB97M-V": 55.3, "PBE0-D3(BJ)": 71.2, "r²SCAN-D4": 64.3, "LC-ωPBE-D3(BJ)": 58.7, "ωB97M-V in C-PCM": 85.6}, "energy_without_thermal_terms_by_ωB97M-V_kJ_per_mol": 8.3, "centre": "Ge2", "centre's_charge": 0.47, "centre's_neighbours": [{"atoms": "Ge2–Ge5", "group": "GeH₄, which leaves", "length_ang": 4.079, "bond_order": 0, "charge": 0.4}, {"atoms": "Ge2–Ge1", "group": "GeH₃", "length_ang": 2.451, "bond_order": 0.96, "charge": 0.27}, {"atoms": "Ge2–Ge3", "group": "GeH₃", "length_ang": 2.452, "bond_order": 0.96, "charge": 0.29}, {"atoms": "Ge2–Ge4", "group": "GeH₃", "length_ang": 2.451, "bond_order": 0.96, "charge": 0.28}, {"atoms": "Ge2–F6", "group": "F", "length_ang": 1.858, "bond_order": 0.54, "charge": -0.59, "hydrogen_bonds_accepted": 1}], "imaginary_modes_counted_as_real_per_cm": ["20i"]}], "barrier": {"at_25_C_kJ_per_mol": {"ωB97M-V": 167.1, "PBE0-D3(BJ)": 174.4, "r²SCAN-D4": 168.4, "LC-ωPBE-D3(BJ)": 184.7, "ωB97M-V in C-PCM": 177.2}, "range_over_the_methods_kJ_per_mol": 17.6, "that_range_as_percent_of_ωB97M-V's_barrier": 11, "by_ωB97M-V_it_runs": "from the separate reactants to saddle 1", "its_parts_by_ωB97M-V_kJ_per_mol": {"energy_in_a_vacuum": 122.2, "the_continuum": -9.8, "zero_point_energy": 1.3, "thermal_enthalpy": 3.3, "minus_T_times_entropy": 50.0}, "the_same_rise_by_the_structures'_B3LYP-D4_kJ_per_mol": 181.5}, "rates": [{"celsius": 25, "barrier_by_ωB97M-V_kJ_per_mol": 167.1, "log10_of_the_rate_per_second_with_1_mol_per_L_of_etchant_with_its_parts_together": {"ωB97M-V": -16.5, "PBE0-D3(BJ)": -17.8, "r²SCAN-D4": -16.7, "LC-ωPBE-D3(BJ)": -19.6, "ωB97M-V in C-PCM": -18.2}}, {"celsius": 80, "barrier_by_ωB97M-V_kJ_per_mol": 176.4, "log10_of_the_rate_per_second_with_1_mol_per_L_of_etchant_with_its_parts_together": {"ωB97M-V": -13.2, "PBE0-D3(BJ)": -14.3, "r²SCAN-D4": -13.4, "LC-ωPBE-D3(BJ)": -15.8, "ωB97M-V in C-PCM": -14.7}}], "net_reaction": {"about": "That bond's reaction with the neutral reagent, between separate molecules in the continuum with no explicit water, each at 1 mol/L but for water, which is pure. Against eight measured equilibria, ωB97M-V's net reactions are 28 kJ/mol (109%) too favourable for the four in which HF replaces a borate's OH, and 6 (47%) off on average for the rest. Against the NBS tables (Wagman et al., J. Phys. Chem. Ref. Data 11, Suppl. 2, 1982), ωB97M-V in SMD hydrates a lone HF 14 kJ/mol (43%) too weakly, and a water 4 kJ/mol (16%) too strongly, which by itself makes the side with HF too high.", "smiles": "F + [GeH3][Ge]([GeH3])([GeH3])[GeH3] >> [F][Ge]([GeH3])([GeH3])[GeH3] + [GeH4]", "free_energy_at_25_C_kJ_per_mol": {"ωB97M-V": -11.3, "PBE0-D3(BJ)": 4.4, "r²SCAN-D4": -10.9, "LC-ωPBE-D3(BJ)": -2.8, "ωB97M-V in C-PCM": -5.8}, "energy_without_thermal_terms_by_ωB97M-V_kJ_per_mol": 2.6}, "other_saddles_or_held_points": {"about": "These are the structures' own B3LYP-D4 energies, with no thermal terms, above the reactants' complex. None is on the paths above.", "list": [{"between": ["the reactants' complex", "an intermediate with the bond broken and a new group on the centre"], "is_a_saddle": true, "energy_kJ_per_mol": 146.7, "changing_bonds_ang": ["Ge–Ge 3.40", "Ge–F 1.90"]}, {"between": ["the products' complex", "an intermediate with the bond broken and a new group on the centre"], "is_a_saddle": true, "energy_kJ_per_mol": 195.8, "changing_bonds_ang": ["Ge–H 4.48", "F–H 0.94"]}]}, "starts_in_the_search": 9450, "series": ["Ge–GeH₃, with H or GeH₃ on the centre, in which what changes is the number of GeH₃ groups on the centre", "Ge–GeH₃, with OH or GeH₃ on the centre, in which what changes is the number of GeH₃ groups on the centre", "Ge–GeH₃, with F or GeH₃ on the centre, in which what changes is the number of GeH₃ groups on the centre", "Ge–GeH₃, with GeH₃ or OGeH₃ on the centre, in which what changes is the number of OGeH₃ groups on the centre", "Ge(GeH₃)₃–GeH₃ with each etchant"], "structures_ang": {"the separate cluster": ["Ge 1.900 -1.438 0.512", "Ge -0.003 -0.001 0.003", "Ge -2.070 -1.262 0.287", "Ge 0.167 0.778 -2.301", "Ge 0.001 1.920 1.503", "H 1.839 -1.941 1.971", "H 1.923 -2.671 -0.418", "H 3.230 -0.673 0.327", "H -2.196 -1.788 1.734", "H -2.112 -2.474 -0.669", "H -3.300 -0.376 -0.009", "H 0.114 -0.409 -3.287", "H -0.993 1.739 -2.645", "H 1.496 1.531 -2.528", "H 1.305 2.733 1.352", "H -1.187 2.859 1.193", "H -0.115 1.471 2.976"], "the reactants' complex": ["Ge 1.788 2.648 -0.458", "Ge 0.995 1.318 1.426", "Ge -1.316 0.627 1.058", "Ge 1.078 2.680 3.449", "Ge 2.477 -0.596 1.739", "F -1.448 -0.820 -3.287", "F -3.348 -1.699 -2.334", "N 0.722 -1.255 -1.706", "O -2.882 -2.925 0.031", "O -1.245 1.864 -3.069", "O -0.173 -2.880 0.399", "H 1.708 1.835 -1.771", "H 3.258 3.077 -0.259", "H 0.933 3.921 -0.642", "H -1.532 0.038 -0.346", "H -1.733 -0.429 2.103", "H -2.251 1.847 1.213", "H 2.520 3.153 3.735", "H 0.182 3.931 3.310", "H 0.588 1.878 4.675", "H 2.885 -1.231 0.392", "H 1.789 -1.686 2.591", "H 3.767 -0.161 2.469", "H -2.469 -1.288 -2.778", "H 1.478 -1.730 -2.209", "H 1.067 -0.349 -1.371", "H 0.422 -1.840 -0.887", "H -0.092 -1.101 -2.345", "H -3.076 -2.500 -0.836", "H -3.227 -3.827 -0.047", "H -0.374 2.007 -2.670", "H -1.320 0.885 -3.148", "H -1.158 -2.904 0.302", "H -0.013 -2.488 1.271"], "saddle 1": ["Ge -3.282 -2.459 -0.354", "Ge -1.323 -1.135 0.300", "Ge -1.514 1.242 -0.256", "Ge 0.607 -2.470 0.987", "Ge -0.465 -1.860 -2.642", "F -1.934 -0.809 2.133", "F 1.541 0.188 -1.415", "N 2.033 1.083 1.389", "O 2.110 3.785 0.552", "O 1.490 2.969 -2.004", "O 0.035 0.568 3.324", "H -4.426 -2.139 0.634", "H -2.972 -3.967 -0.278", "H -3.759 -2.123 -1.780", "H -0.441 2.093 0.444", "H -1.456 1.492 -1.772", "H -2.897 1.688 0.269", "H 1.957 -1.806 0.668", "H 0.530 -2.728 2.509", "H 0.539 -3.824 0.253", "H -0.962 -3.345 -2.489", "H -1.591 -1.292 -3.585", "H 0.673 -2.101 -3.714", "H 0.822 -0.473 -1.631", "H 1.288 0.871 2.094", "H 1.828 0.589 0.509", "H 2.067 2.109 1.189", "H 2.940 0.767 1.745", "H 1.878 3.579 -0.386", "H 1.365 4.309 0.885", "H 2.188 3.135 -2.657", "H 1.459 1.997 -1.912", "H 0.382 0.021 4.045", "H -0.711 0.046 2.946"], "the products' complex": ["Ge 1.482 0.520 0.339", "Ge 0.776 -0.676 -1.680", "Ge 2.603 -1.676 -2.974", "Ge -1.286 -1.989 -1.509", "Ge 1.455 -3.452 1.230", "F 0.243 0.719 -2.787", "F -1.804 2.808 2.348", "N -2.561 0.831 0.814", "O 0.098 2.017 3.951", "O -0.587 3.870 0.310", "O -1.750 2.174 -1.542", "H 0.344 0.564 1.371", "H 2.698 -0.194 0.959", "H 1.882 1.958 -0.049", "H 3.003 -0.699 -4.097", "H 2.156 -3.012 -3.597", "H 3.817 -1.925 -2.061", "H -1.098 -3.374 -2.155", "H -2.413 -1.230 -2.237", "H -1.672 -2.167 -0.028", "H 0.765 -4.820 1.375", "H 1.554 -3.099 -0.265", "H 2.871 -3.517 1.826", "H -2.039 -0.028 1.013", "H -2.294 1.594 1.511", "H -3.565 0.631 0.863", "H -2.312 1.176 -0.141", "H -1.281 2.828 -0.967", "H 0.640 1.428 3.406", "H -0.629 2.315 3.339", "H -1.026 3.494 1.125", "H 0.342 3.602 0.382", "H -1.043 1.706 -2.029", "H 0.633 -2.376 1.955"]}, "run_times": ["search by a learned potential (OrbMol-v2) plus a model of solvation (34 atoms): 841 s on 32 vCPUs (AMD EPYC).", "convergence of saddles, with the descents to their ends, by B3LYP-D4 in C-PCM water, in PySCF, 3 runs (34 atoms): 1,961 to 3,770 s each on 16 vCPUs (AMD EPYC).", "relaxation of the lowest candidates by B3LYP-D4 in C-PCM water, in PySCF, 2 runs (34 atoms): 904 to 1,009 s each on 16 vCPUs (AMD EPYC).", "vibrations by B3LYP-D4 in C-PCM water, in PySCF, 3 runs (34 atoms): 1,779 to 2,667 s each on 32 vCPUs (AMD EPYC, Intel Xeon).", "def2-TZVPD single points in PySCF, in four functionals in SMD water, and in ωB97M-V also in C-PCM and a vacuum, 4 runs (34 atoms): 1,187 to 2,084 s each on 8 vCPUs (AMD EPYC, Intel Xeon).", "search by a learned potential (OrbMol-v2) plus a model of solvation, 3 runs (14 to 17 atoms): 25 to 483 s each on 16 vCPUs (AMD EPYC).", "relaxation of the lowest candidates by B3LYP-D4 in C-PCM water, in PySCF, 2 runs (14 to 17 atoms): 65 to 110 s each on 8 vCPUs (AMD EPYC).", "vibrations by B3LYP-D4 in C-PCM water, in PySCF, 3 runs (14 to 17 atoms): 161 to 482 s each on 16 vCPUs (AMD EPYC, Intel Xeon).", "relaxation of the lowest candidates by B3LYP-D4 in C-PCM water, in PySCF, 3 runs (2 to 17 atoms): 12 to 150 s each on 4 vCPUs (AMD EPYC).", "search by a learned potential (OrbMol-v2) plus a model of solvation, 2 runs (2 to 5 atoms): 11 to 15 s each on 4 vCPUs (AMD EPYC).", "vibrations by B3LYP-D4 in C-PCM water, in PySCF, 2 runs (2 to 5 atoms): 7 to 17 s each on 4 vCPUs (AMD EPYC).", "def2-TZVPD single points in PySCF, in four functionals in SMD water, and in ωB97M-V also in C-PCM and a vacuum, 5 runs (2 to 17 atoms): 11 to 311 s each on 4 vCPUs (AMD EPYC)."]}